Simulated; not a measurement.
{"formula": "Bi7Nb3O18", "space_group": "P1", "property": "band gap under pressure", "method": {"name": "r²SCAN, from cells of slightly less and more volume with the shape and atoms relaxed, at 0 K", "program": "dft", "known_error": "In our tests of r²SCAN on nine mostly stiff crystals without moments, the gap's dE/d ln V was on average 1.0 eV from the measured one and its dE/dP 7 meV per GPa, though a soft crystal's error per GPa can be many times that."}, "notes": ["The slopes leave out spin–orbit coupling, which can change them."], "caution": "Some of these results are doubtful; see the notes after them.", "values": {"gap_slope_with_pressure_meV_per_GPa": null, "gap_slope_with_log_volume_eV": null, "least_direct_gap_slope_with_log_volume_eV": 2.71, "hydrostatic_bulk_modulus_GPa": 65.6}, "structure": {"cell": {"a": 6.668, "b": 7.623, "c": 16.656, "alpha": 103.24, "beta": 94.14, "gamma": 89.88}, "sites": [["Bi", "1a", 0, 0, 0], ["Bi", "1a", 0.0015, 0.4763, 0.9748], ["Bi", "1a", 0.1232, 0.5371, 0.6171], ["Bi", "1a", 0.1406, 0.034, 0.585], ["Bi", "1a", 0.2925, 0.9032, 0.7952], ["Bi", "1a", 0.3558, 0.3866, 0.7932], ["Bi", "1a", 0.4653, 0.7543, 0.0148], ["Bi", "1a", 0.4717, 0.2506, 0.0156], ["Bi", "1a", 0.6207, 0.8027, 0.6151], ["Bi", "1a", 0.6341, 0.2884, 0.5858], ["Bi", "1a", 0.6558, 0.0942, 0.1995], ["Bi", "1a", 0.7116, 0.5876, 0.1878], ["Bi", "1a", 0.9094, 0.7052, 0.4107], ["Bi", "1a", 0.9807, 0.2176, 0.4032], ["Nb", "1a", 0.1827, 0.8373, 0.1869], ["Nb", "1a", 0.1871, 0.3336, 0.1899], ["Nb", "1a", 0.4289, 0.4612, 0.4153], ["Nb", "1a", 0.4283, 0.9552, 0.409], ["Nb", "1a", 0.828, 0.6408, 0.7931], ["Nb", "1a", 0.832, 0.1337, 0.7889], ["O", "1a", 0.1171, 0.5028, 0.4337], ["O", "1a", 0.1224, 0.9274, 0.4429], ["O", "1a", 0.1278, 0.5774, 0.7581], ["O", "1a", 0.1327, 0.1736, 0.7752], ["O", "1a", 0.1322, 0.5953, 0.1989], ["O", "1a", 0.1592, 0.312, 0.0578], ["O", "1a", 0.1628, 0.7367, 0.0595], ["O", "1a", 0.2405, 0.0745, 0.1568], ["O", "1a", 0.2865, 0.8257, 0.6622], ["O", "1a", 0.3016, 0.9282, 0.2965], ["O", "1a", 0.3054, 0.9779, 0.9635], ["O", "1a", 0.3088, 0.3613, 0.2959], ["O", "1a", 0.3125, 0.4678, 0.9316], ["O", "1a", 0.3326, 0.3179, 0.644], ["O", "1a", 0.3511, 0.217, 0.4355], ["O", "1a", 0.4593, 0.9723, 0.5348], ["O", "1a", 0.4656, 0.6941, 0.39], ["O", "1a", 0.4696, 0.562, 0.5333], ["O", "1a", 0.4891, 0.3628, 0.1545], ["O", "1a", 0.4911, 0.7858, 0.1557], ["O", "1a", 0.5519, 0.0939, 0.8005], ["O", "1a", 0.5569, 0.6995, 0.7945], ["O", "1a", 0.6403, 0.0342, 0.0708], ["O", "1a", 0.6926, 1.0045, 0.3986], ["O", "1a", 0.6964, 0.3936, 0.3994], ["O", "1a", 0.7347, 0.5231, 0.0625], ["O", "1a", 0.7759, 0.1363, 0.6702], ["O", "1a", 0.7879, 0.5348, 0.6638], ["O", "1a", 0.8018, 0.4079, 0.8187], ["O", "1a", 0.8816, 0.7772, 0.5374], ["O", "1a", 0.8963, 0.8797, 0.7609], ["O", "1a", 0.9068, 0.1592, 0.9102], ["O", "1a", 0.9094, 0.8968, 0.1963], ["O", "1a", 0.9101, 0.2941, 0.2004], ["O", "1a", 0.9254, 0.7499, 0.9043], ["O", "1a", 0.9693, 0.2602, 0.5312]], "relaxed_in": "r²SCAN", "starting_structure": "a guess, made by putting other elements into another crystal's structure, and relaxing or resizing it with learned potentials"}, "ground_state": {"method": "r²SCAN", "program": "dft", "energy_above_hull_meV_per_atom": 1, "band_gap_eV": 2.5, "band_gap_with_spin_orbit_eV": 2.5, "magnetic_order": "none"}, "notes_on_the_results": {"notes": ["With 2% less and more volume (steps of 0.02 in ln V), and the shape and atoms relaxed, the pressure changes by +1.38 and −1.24 GPa, which is a bulk modulus of 65.6 GPa. Each 1% of volume changes a by 0.27%, b by 0.17% and c by 0.59%, and the angles too.", "The r²SCAN gap changes by −44 meV when squeezed and by +55 meV when stretched. Those make no single slope. The squeezed side alone gives a dE/d ln V of 2.18 eV and the stretched side 2.77, and neither counts as a result.", "The least direct gap changes by −52 meV when squeezed and by +56 meV when stretched, so its dE/d ln V is 2.71 eV and its dE/dP is −41.4 meV per GPa.", "Its elastic constants didn't settle whether the structure is mechanically stable, and these results are for it with its symmetry kept.", "The remaining notes are on the crystal's structure and ground state.", "Without spin–orbit coupling, a wide gap in r²SCAN of an oxide of Bi is typically within about 10% of the measured edge of absorption."]}, "run_times": {"this_property": ["r²SCAN relaxation in a fixed cell, 11 runs (56 atoms, 48 k-points): from 4.2 min (7 steps) to 7.8 min (12 steps) on 16 vCPUs (AMD EPYC), summing to 67 min.", "r²SCAN single point with band energies, 3 runs (56 atoms, 12 k-points, bands at 37 k-points): 44 to 51 s each on 16 vCPUs (AMD EPYC), summing to 2.3 min.", "Together these used 18 vCPU-hours."]}}